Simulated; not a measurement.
{"formula": "SrCaZnSbAs", "space_group": "Cmc2_1", "property": "lattice thermal conductivity", "of": {"temperature_K": 600}, "method": {"name": "the phonons' Boltzmann equation with three-phonon, four-phonon and isotope scattering, and wave-like tunnelling between branches, on forces from r²SCAN+rVV10", "program": "The DFT code, phono3py 4.13 and FourPhonon 1.3, with our own scripts for the force constants", "known_error": "In our test of r²SCAN near 300 K on 44 crystals that are bonded in three dimensions, it lay typically 13% above single crystals' measured values and 50% above polycrystals', and one in ten was off by a factor of 2."}, "notes": ["The crystal is taken as perfectly ordered, and any mixing of its elements on one kind of site, as in a solid solution, would usually lower the conductivity, and greatly if their masses differ widely.", "The conductivity is a mean over directions, for the perfect lattice as it is at 0 K, whether or not that survives to this temperature.", "The force constants were fitted to the forces in 142 randomly displaced supercells, with Born charges found by perturbation theory with r²SCAN.", "The strongest bonds set the cubic forces' share, which says little of a loosely held atom.", "The carriers' medians are weighted by the heat that each mode carries, and that of the free path needn't be the product of the other two. These medians follow whichever modes still carry the heat, so more scattering can raise them.", "Branches are counted from the lowest at each wavevector.", "The phonons' mesh has 810 wavevectors, and a listed mode's share of the heat is that of all its equivalent wavevectors together. The modes nearest Γ also stand for the longer waves that the mesh misses, so their shares, and those of the lowest frequencies, depend on the mesh.", "Tunnelling between branches is in the conductivity, and is left out of the shares of the heat and of the medians.", "Wavevectors q are in the reciprocal axes of the conventional cell. After ≡ comes the shortest equivalent one.", "The values leave out spin–orbit coupling.", "The remaining notes are on the crystal's structure and ground state.", "Without spin–orbit coupling, a narrow gap in r²SCAN+rVV10 of a compound of Sb, Te, Hg or Tl can be too wide as well as too narrow."], "values": {"conductivity_W_per_m_K": 1.3, "conductivity_by_axis_W_per_m_K": {"a": 1.7, "b": 1.0, "c": 1.1}, "isotopically_pure_conductivity_W_per_m_K": 1.3, "conductivity_in_100_nm_grains_W_per_m_K": 1.1, "conductivity_by_axis_within_one_100_nm_grain_W_per_m_K": {"a": 1.4, "b": 0.89, "c": 0.9}, "frequency_below_which_heat_is_carried_in_100_nm_grains_cm-1": {"50%": 53, "90%": 117}, "percent_of_heat_by_the_lowest_three_branches_in_100_nm_grains": 62, "lattice_thermal_diffusivity_mm2_per_s": 0.84, "isochoric_heat_capacity_MJ_per_m3_K": 1.5, "heat_carriers": {"median_free_path_nm": 8.4, "median_speed_km_per_s": 1.9, "median_lifetime_ps": 4.4, "percent_of_heat_capacity_that_carries_half_the_heat": 1.7}, "frequency_below_which_heat_is_carried_cm-1": {"50%": 46, "90%": 111}, "percent_of_heat_by_frequency_cm-1": {"0 to 20": 14, "20 to 40": 27, "40 to 60": 22, "60 to 80": 15, "80 to 100": 9, "100 to 120": 5, "120 to 140": 3, "over 140": 5}, "percent_of_heat_by_branch": {"1": 22, "2": 21, "3": 24, "4": 6, "5": 4, "6": 4, "7 to 30": 19}, "modes_that_carry_the_most_heat": [{"branch": 3, "at": "q = (1/15, 0, 0)", "equivalent_wavevectors": 2, "frequency_cm-1": 23, "speed_km_per_s": 4.5, "lifetime_ps": 26, "percent_of_heat": 3.0}, {"branch": 3, "at": "q = (0, 0, 1/9)", "equivalent_wavevectors": 2, "frequency_cm-1": 18, "speed_km_per_s": 3.5, "lifetime_ps": 42, "percent_of_heat": 2.9}, {"branch": 3, "at": "q = (1/15, 0, 1/9)", "equivalent_wavevectors": 4, "frequency_cm-1": 31, "speed_km_per_s": 4.3, "lifetime_ps": 12, "percent_of_heat": 2.3}, {"branch": 3, "at": "q = (1/15, 1/3, 1/9)", "equivalent_wavevectors": 8, "frequency_cm-1": 41, "speed_km_per_s": 4.1, "lifetime_ps": 5.5, "percent_of_heat": 1.9}, {"branch": 3, "at": "q = (0, 1/3, 1/9)", "equivalent_wavevectors": 4, "frequency_cm-1": 31, "speed_km_per_s": 3.4, "lifetime_ps": 11, "percent_of_heat": 1.7}, {"branch": 3, "at": "q = (0, 1/3, 0)", "equivalent_wavevectors": 2, "frequency_cm-1": 26, "speed_km_per_s": 3.7, "lifetime_ps": 13, "percent_of_heat": 1.5}, {"branch": 2, "at": "q = (1/15, 1/3, 1/9)", "equivalent_wavevectors": 8, "frequency_cm-1": 23, "speed_km_per_s": 2.3, "lifetime_ps": 13, "percent_of_heat": 1.5}, {"branch": 1, "at": "q = (1/15, 0, 1/9)", "equivalent_wavevectors": 4, "frequency_cm-1": 16, "speed_km_per_s": 2.1, "lifetime_ps": 32, "percent_of_heat": 1.4}], "heat_capacity_weighted_anharmonic_linewidth_percent_of_frequency": 3.4, "cubic_forces_at_classical_thermal_displacements_percent_of_harmonic": 28, "four_phonon_percent_of_heat_carrying_phonons_scattering": 11, "tunnelling_percent_of_conductivity": 16}, "structure": {"cell": {"a": 4.392, "b": 16.537, "c": 7.512}, "sites": [["Sr", "4a", 0, 0.2175, 0], ["Ca", "4a", 0, 0.0285, 0.3551], ["Zn", "4a", 0, 0.4101, 0.1962], ["Sb", "4a", 0, 0.4305, 0.5681], ["As", "4a", 0, 0.1596, 0.609]], "relaxed_in": "r²SCAN+rVV10", "starting_structure": "a calculated one from the Open Quantum Materials Database"}, "ground_state": {"method": "r²SCAN+rVV10", "program": "dft", "energy_above_hull_meV_per_atom": 21, "magnetic_order": "none"}, "notes_on_the_results": {"notes": ["The conductivity would be 12% higher without four-phonon scattering, and 1% lower in the relaxation-time approximation.", "Our own correction for the longest sound waves, which phono3py's mesh samples poorly, gives 9% of the conductivity.", "The grains' walls are taken to scatter every phonon. The conductivity in grains includes 0.20 W/(m K) of tunnelling, which was calculated again with the walls' scattering added to the modes' widths. The values by axis within one grain include tunnelling.", "Tunnelling isn't calculated again for the mean values without four-phonon scattering and with one isotope of each element, but is held at 0.20 W/(m K).", "By the fitted force constants, the lowest optical mode at Γ is 53 cm⁻¹, with 40% of its kinetic energy on Sr, 36% on Sb and 13% on As; and the lowest mode of the waves that double the cell, at the zone-boundary point q = (1, 0, 0) ≡ (0, 1, 0), is 33 cm⁻¹, moving the atoms mostly along c, with 49% of its kinetic energy on Sb, 22% on Zn, 13% on Ca and 11% on As. Under 40 cm⁻¹ the fit can be off by tens of cm⁻¹, and can hide a weak instability. A mode can be low because its atoms are heavy, so these shares needn't show which atom is held most loosely.", "A separate calculation of its harmonic spectrum, by frozen waves, found no imaginary mode at its own wavevectors."]}, "run_times": {"this_property": ["Drawing of randomly displaced supercells: 2 s on 4 vCPUs (AMD EPYC).", "r²SCAN+rVV10 single point, 146 runs: from 5 s (30 atoms, 2×2×2 k-mesh) to 72 s (50 atoms, 18 k-points) on 16 vCPUs, summing to 39 min.", "r²SCAN DFPT permittivity and Born charges with their ground state (10 atoms, 160 k-points, further k-points of its own for the field's response): 66 s on 16 vCPUs (AMD EPYC).", "phono3py and FourPhonon, phonon Boltzmann transport with three-phonon scattering and randomly sampled four-phonon processes, after a fit of force constants to given forces (10 atoms, 810 three-phonon q-points): 3.4 min on 16 vCPUs (AMD EPYC).", "Together these used 12 vCPU-hours."]}}